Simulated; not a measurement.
{"formula": "VP4O12", "space_group": "C2/c", "property": "relaxed structure and formation energy", "method": {"name": "r²SCAN+U (U = 1 eV on V)", "program": "dft", "known_error": "On oxides and halides with a U in our tests, it missed measured formation enthalpies by 0.03 eV per atom and volumes by 1% on average. Its competing phases and elements may have used any of our builds. Put on one zero, their energies agreed within 0.13 meV per atom in nine of ten, but about one magnetic run in fifty ended in another state."}, "notes": ["The hull is built from a list of measured and predicted phases of these elements, in the same method. Most of those were relaxed by a learned potential and then loosely by DFT, which in a few left the potential's cell as it was.", "The energies of the metals with a U, and of O₂, F₂ and Cl₂, each have a shift that is fitted to measured formation enthalpies.", "A label such as P1 counts that element's sites, in the structure's order.", "The formation energy is relative to V's fitted energy, black P (measured enthalpies usually start from red P or else from white P, which lies higher) and O₂'s fitted energy.", "In our tests on six oxides and oxyhalides of Ti or V with one d electron, the gap in r²SCAN with a U was 0.1 to 0.7 eV too narrow in three, but about 0.8 too wide in the three whose measured gaps are only 0.1 to 0.2 eV.", "r²SCAN+U can choose the wrong magnetic order, or give one to a crystal that really has none.", "A U can give moments to a compound with one d electron that really has none, as it does the metal SrVO₃, and VO₂, whose ions really pair."], "caution": "Some of these results are doubtful; see the notes after them.", "values": {"formation_energy_eV_per_atom": -2.335, "energy_above_hull_meV_per_atom": 29, "band_gap_eV": 1.44, "gap_is_direct": false, "least_direct_gap_eV": 1.46, "density_g_per_cm3": 2.8, "volume_Å3_per_atom": 12.79, "magnetic_order": "antiferromagnetic", "kind_of_order_is_decided_in_this_method": false, "net_moment_μB_per_formula_unit": 0.0, "dimensions_of_bonding": 3, "is_polar": false, "nearest_neighbours_Å": {"P–O": 1.45, "V–O": 1.85}, "neighbours": {"V": "6 O (2 at 1.85, 2 at 1.96 and 2 at 1.97 Å) [VO₆ octahedron, angles 86 to 97°]", "P1 and P2": "4 O at 1.45 to 1.61 Å", "O1, O2 and O7": "2 P at 1.57 to 1.61 Å (126 to 135° apart)", "O3": "1 P at 1.45 Å", "O4, O5 and O6": "1 P at 1.50 to 1.55 Å and 1 V at 1.85 to 1.97 Å (P–O–V 130 to 141°)"}, "lowest_mixture_of_other_formulas": [{"formula": "VP2O7", "space_group": "P-1", "share_of_atoms": 0.588, "formation_energy_eV_per_atom": -2.462, "structure_is_from": "Alexandria"}, {"formula": "P2O5", "space_group": "Pnma", "share_of_atoms": 0.412, "formation_energy_eV_per_atom": -2.224, "structure_is_from": "the Materials Project"}], "energy_above_that_mixture_meV_per_atom": 29}, "structure": {"cell": {"a": 9.256, "b": 13.602, "c": 7.478, "beta": 112.52}, "sites": [["V", "4e", 0, 0.1365, 0.25], ["P", "8f", 0.051, 0.3374, 0.0919], ["P", "8f", 0.1376, 0.0787, 0.6992], ["O", "4e", 0, 0.391, 0.25], ["O", "4e", 0, 0.8743, 0.25], ["O", "8f", -0.063, 0.3467, 0.8961], ["O", "8f", 0.1196, 0.031, 0.1905], ["O", "8f", 0.1072, 0.2341, 0.179], ["O", "8f", 0.144, 0.1259, 0.5211], ["O", "8f", 0.2121, 0.3933, 0.1213]], "relaxed_in": "r²SCAN+U (U = 1 eV on V)", "before_relaxation": {"source": "a calculated one from the Materials Project", "space_group": "C2/c", "cell": {"a": 9.709, "b": 13.687, "c": 7.79, "beta": 103.74}, "sites": [["V", "4e", 0, 0.133, 0.25], ["P", "8f", 0.0876, 0.3377, 0.1214], ["P", "8f", 0.1238, 0.0819, 0.6711], ["O", "4e", 0, 0.388, 0.25], ["O", "4e", 0, 0.8713, 0.25], ["O", "8f", 0.0287, 0.355, 0.9337], ["O", "8f", 0.1099, 0.0286, 0.1723], ["O", "8f", 0.1149, 0.2307, 0.1909], ["O", "8f", 0.125, 0.1275, 0.4952], ["O", "8f", 0.2405, 0.3899, 0.1846]]}}, "notes_on_the_results": {"notes": ["DFT reaches this structure both by itself and after a learned potential has taken the relaxation's first steps. No distortion of lower symmetry was looked for, except any that an order of spins or orbitals brings, so the crystal may be unstable against one.", "The lowest orders that were compared lie within 1 meV per magnetic atom of each other, so in this method the crystal would order only below about 10 K, if at all, unless other pairs of spins couple more strongly.", "The crystal's relaxation moved far from the starting structure.", "Through its 6 O, V shares corners with 6 P. Through its 4 O, P1 shares corners with 1 V and 2 P (P–O–P 126 to 135°). Through its 4 O, P2 shares corners with 2 V and 2 P (P–O–P 133 to 135°).", "Another structure of this formula, one from the Materials Project in space group Pbcn, lies 10 meV per atom below the crystal. That structure has a formation energy of −2.345 eV per atom and 13.8 Å³ per atom, and is listed with 68 atoms in its primitive cell. On its own mesh of k-points, that structure's gap is 1.2 eV in r²SCAN+U (a full calculation may find another magnetic order, and a gap that differs by about 1 eV).", "The magnetic order is undecided, since the lowest states are too close to rank with confidence.", "The gap depends on the order: in r²SCAN+U and on the same k-points, another state, with a net moment of 1.0 μB per formula unit, has a gap that is 0.15 eV narrower.", "Occupations of the d shells' natural orbitals, out of 1 for each spin, with U = 1 eV on V: V, majority 0.98, 0.33, 0.31, 0.22, 0.19 and minority 0.29, 0.27, 0.18, 0.16, 0.11.", "The electrons with a U may settle in several states, and this is the lowest that a search found in this cell.", "The band gap is indirect, from the zone-boundary point k = (0, 1, 0.5) to Γ. The least direct gap lies at a point near k = (0.5, 0, −0.5). Here k is in the reciprocal axes of the conventional cell."]}, "run_times": {"relaxation_and_ground_state": ["The learned potential PET-OMat, first guess at the structure, which DFT may not use (34 atoms): 17 s on 4 vCPUs (AMD EPYC).", "r²SCAN+U single point, 25 runs (spin-polarised): from 10 s (34 atoms, 20 k-points, light settings) to 46 s (34 atoms, 96 k-points) on 16 vCPUs, summing to 7.9 min.", "r²SCAN+U single point (34 atoms, 20 k-points, light settings): 16 s on 4 vCPUs (AMD EPYC).", "r²SCAN+U search for the lowest filling of the orbitals, 3 runs (34 atoms, 8 k-points, spin-polarised, light settings): 48 s to 12 min each on 4 vCPUs, summing to 18 min.", "r²SCAN+U relaxation, 6 runs (spin-polarised): from 10 s (34 atoms, 20 k-points, 2 steps) to 75 s (68 atoms, 12 k-points, 12 steps) on 16 vCPUs, summing to 3.5 min.", "r²SCAN+U single point with band energies, 2 runs (34 atoms, 96 k-points, spin-polarised): 56 s (bands at 66 k-points) and 79 s (bands at 79 k-points) on 16 vCPUs (AMD EPYC).", "Together these used 4.9 vCPU-hours."]}}